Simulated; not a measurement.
{"formula": "CaY2Te3", "space_group": "Immm", "property": "orbital make-up of the electronic states", "method": {"name": "r²SCAN+rVV10, with Löwdin's projections of the states", "program": "our DFT code", "known_error": "In our tests on 61 crystals, our DFT code and VASP agreed within 0.05 eV on a centre and 1 point on a share nine times in ten, but another choice of orbitals often changes a share by 10 to 60% of itself, and typically moves a centre by 0.1 eV, or by 0.3 for an early metal's d and 0.7 for a metal's p."}, "notes": ["Our DFT code projects the states on free atoms' orbitals, made orthogonal by Löwdin's method, and our own script averages over energy, so counts and shares are approximate.", "A shell's centre is the mean energy of the middle 80% of its filled states, over all its element's atoms, and its marks are the means around their 10% and 90% points. Its count includes its share of the bonds, so a formally empty shell has one too.", "Energies are from the Fermi level, and states are counted down to −17 eV. A shell may have gaps between its marks, so its centre is a mean and needn't be a level. Weight in a distant band can pull a mark far out, and the centre too.", "Densities of states are of both spins, and are converged to about 5%, except beside narrow peaks and in dips. Those at the Fermi level are averaged over about 0.1 eV, so beside a steep edge they take in its tail.", "The rest of the states lies in shells that aren't named, such as most elements' outer s, or in no orbital, as between the atoms. Most metals' empty p shells aren't projected on, so their neighbours' counts and shares take in part of that weight.", "The empty d shell of Ca is projected on for the shares, and not for the counts.", "The d shells of Ca and Y are wide enough to take in part of the neighbours' states, so their weight in the filled states and at the Fermi level can be too high.", "These states are calculated without spin–orbit coupling, which would split Te 5p."], "caution": "The crystal's structure or ground state is in some doubt; see the notes after the results.", "values": {"filled_shells": {"Y 4d": {"electrons_per_atom": 2.3, "centre_eV": null, "lower_mark_eV": null, "upper_mark_eV": -0.2}, "Te 5s": {"electrons_per_atom": 1.7, "centre_eV": -12.82, "lower_mark_eV": -13.2, "upper_mark_eV": -12.6}, "Te 5p": {"electrons_per_atom": 4.8, "centre_eV": -4.46, "lower_mark_eV": -5.7, "upper_mark_eV": -3.5}}, "states_at_the_fermi_level_per_eV_per_atom": 0.43, "mean_states_per_eV_per_atom_in_ranges_from_the_fermi_level": {"−1.5 to 0 eV": 0.22, "−0.3 to 0 eV": 0.4, "0 to 0.3 eV": 0.49, "0 to 1.5 eV": 0.8}, "shares_at_the_fermi_level_percent": {"Y 4d": 74, "Ca 3d": 10, "Te 5p": 8, "Te 5s": 1, "the rest": 8}, "states_at_the_fermi_level_per_eV_per_atom_of_its_element": {"Ca 3d": 0.26, "Y 4d": 0.96, "Te 5s": 0.005, "Te 5p": 0.069}}, "structure": {"cell": {"a": 4.362, "b": 6.187, "c": 13.16}, "sites": [["Ca", "2a", 0, 0, 0], ["Y", "4i", 0, 0, 0.3357], ["Te", "2d", 0.5, 0, 0.5], ["Te", "4j", 0.5, 0, 0.1682]], "relaxed_in": "r²SCAN+rVV10", "starting_structure": "a calculated one from the Alexandria database"}, "ground_state": {"method": "r²SCAN+rVV10", "program": "our DFT code", "energy_above_hull_meV_per_atom": 35, "magnetic_order": "none"}, "notes_on_the_results": {"notes": ["Part of Y 4d lies far down, among the s bands, which pull its lower mark down to −9.3 eV, and can pull its centre too, which comes out at −3.36 eV, so neither is given as a value.", "Within 1.5 eV of the Fermi level the density of states, per eV and atom and averaged over about 0.1 eV, is highest (1.33) at the upper end of that range. Unaveraged, it is under 0.002, as in a gap or a very light band, from about −2.53 to −1.48 eV.", "The remaining notes are on the crystal's structure and ground state.", "Another structure of this formula, one from OQMD in space group P-3m1, lies 16 meV per atom below the crystal."]}, "run_times": {"this_property": ["Our DFT code, r²SCAN+rVV10 single point with density of states, 2 runs (6 atoms, 9×9×9 k-mesh, 16×16×16 k-mesh for the density of states): 28 to 59 s each on 16 vCPUs.", "Of these, the runs added for the analysis of the shells (methods run: r²SCAN+rVV10) used 16 vCPU-minutes.", "Of these, the runs added for the analysis of the Fermi level (methods run: r²SCAN+rVV10) used 7.5 vCPU-minutes.", "A calculation may also rest on runs that weren't added for it."]}}